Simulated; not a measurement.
{"formula": "Y2ZrAg", "space_group": "P4/mmm", "property": "Bader charges", "method": {"name": "r²SCAN, with Bader's analysis of the density", "program": "our DFT code", "known_error": "In our tests on over 100 crystals, our DFT code's and VASP's mean charges of an element differed by 0.01 e in the median, and by about 0.3 e at most, in perchlorates, where our DFT code's match a calculation with all the electrons."}, "notes": ["A Bader charge is not an oxidation state: in a salt it's usually smaller, and in an alloy it also counts how the atoms share the space.", "Our own script averages the atoms' charges, and gives any maximum of the density on a bond between two like atoms of a non-metal or metalloid to those atoms.", "Electrons between the atoms, as in an electride, count as an atom's unless the density has a maximum there."], "caution": "The crystal's structure or ground state is in some doubt; see the notes after the results.", "structure": {"cell": {"a": 3.455, "c": 8.599}, "sites": [["Y", "2g", 0, 0, 0.2687], ["Zr", "1c", 0.5, 0.5, 0], ["Ag", "1d", 0.5, 0.5, 0.5]], "relaxed_in": "r²SCAN", "starting_structure": "a calculated one from the Alexandria database"}, "values": {"mean_charges_e": {"Y": 1.22, "Zr": -1.03, "Ag": -1.41}, "mean_basin_volumes_Å3": {"Y": 19.1, "Zr": 34.7, "Ag": 29.6}}, "ground_state": {"method": "r²SCAN", "program": "our DFT code", "energy_above_hull_meV_per_atom": 82, "magnetic_order": "antiferromagnetic"}, "notes_on_the_results": {"notes": ["The remaining notes are on the crystal's structure and ground state.", "DFT often gives a metal weak moments that the real one lacks, so this one's may not be real."]}, "run_times": {"this_property": ["Our DFT code, r²SCAN single point with Bader charges (8 atoms, 1,000 k-points, spin-polarised): 40 s on 16 vCPUs (AMD EPYC)."]}}